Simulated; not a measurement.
{"step": "cyclo[C(CH3)CH2CH2CH2CH2]* → cyclo[C(CH3)CH2CH2CH2CH]* + H*", "face": "PtSi(011)", "about": "Part of a network of reactions for the thermal atomic layer deposition of PtSi on itself. The slab was cut from the crystal at rev-vdW-DF2's lattice (a = 5.657, b = 3.626, c = 5.967 Å), and is 8.2 Å thick, with its lowest 50% of atoms held and Si outermost. In rev-vdW-DF2 it had the lowest surface energy of 37 endings of 9 low-index faces that aren't polar, each in its smallest cell, at chemical potentials midway between those of the film's equilibria with its two neighbouring solids. In rev-vdW-DF2's tests of this slab with Cl, CO and an adatom, a finer k-mesh than the energies' moved an energy of adsorption by up to 0.02 eV (1.4%), and more held layers by 0.11 eV (9.7%), where the percentages are of those energies' mean size.", "method": "Plane-wave PAW DFT in our DFT code. rev-vdW-DF2 made the structures and vibrations, from starts that learned potentials proposed, and r²SCAN+rVV10, optB88-vdW and RPBE are single points on those structures. optB88-vdW is close kin to rev-vdW-DF2, so their agreement shows little, and RPBE has no dispersion, so it binds large fragments too weakly. A star marks what is adsorbed. Each fragment is alone in its cell on a clean face, where a film that grows is crowded and rough. Energies are electronic, with no zero-point energy unless they say so. The slab is Pt48Si48, with its lowest 48 atoms held, in a cell of 1.58 nm² by 25 Å, with a dipole correction. Its k-mesh is 2×2 shifted for structures and 2×2 shifted for energies, which are extrapolated from a Gaussian smearing of 0.2 eV. Each energy had a search for lower electronic states. rev-vdW-DF2's also tested for a magnet, and the other methods have spin only where it found one. Wavenumbers are with the slab held still, so by the reduced mass the stretch of a bond to one of its atoms is too low, by up to about half where that atom is much the lighter. Reactants and products are each at their lowest found, and apart, from runs that aren't among those timed here. Atoms count as bonded within 1.22 times the sum of their covalent radii plus 0.1 Å, and hollows of different stacking aren't told apart.", "search": "The learned potential PET-MAD began 18 scans and 40 guesses with the bonds half made, and refined the lowest, which it also tried at 24 other places. Another learned potential climbed from 32 copies of the lowest tops. DFT tried 1 of the lowest paths, and a lower one may exist. Moves between sites and conformers are taken to be faster than the step. One calculator jumped between all these structures, which is the likely cause of any warning on its trajectory's energy.", "known_errors": ["Against 15 barriers of small molecules on Ru, Rh, Ir and NiAl, derived from measurements (three are those of functionals that match molecular beams, one of them RPBE), the mean absolute error was 0.41 eV (46% of the mean size) in rev-vdW-DF2, 0.50 (55%) in r²SCAN+rVV10, 0.35 (39%) in optB88-vdW and 0.16 (18%) in RPBE. On average rev-vdW-DF2 put the 7 from the gas 0.56 eV (77%) too low, the 5 splittings on the surface 0.29 eV (31%) too low and the 3 recombinations 0.28 eV (22%) too high. In rev-vdW-DF2, 29 differences between them of over 0.2 eV (0.87 on average) were 58% off, and 86% had the right sign. So rev-vdW-DF2 missed our pass mark (0.2 eV and 25%, with differences under 50% off and 85% right in sign). RPBE met it. Trends between faces are barely tested. No measured case had a halogen, a precursor or a large ligand, or was on Mo or a silicide.", "A random 162 steps were searched again on PET-MAD alone, about three times as hard and from another seed. In rev-vdW-DF2 its top was over 0.1 eV lower (about 14% of a typical barrier) in 24, and that much higher in 11. Only 10 of the lower ones were converged saddles that lead to the products, and those were at most 0.5 eV lower.", "As a test of the program alone, VASP made r²SCAN+rVV10 single points on the same structures for 1099 steps of smaller fragments without spin. Its barriers differed from our DFT code's by a mean 0.004 eV (0.6% of their mean size), and by at most 0.03."], "outcome": "The top is a saddle that was converged on DFT's forces, with a negative curvature along its mode. DFT relaxations from its two sides gave the structures before and after it. Those could stop at 0.05 eV/Å, so either may be a shelf and no true minimum.", "top_above_the_reactants_eV": {"rev-vdW-DF2": 1.2, "r²SCAN+rVV10": 1.24, "optB88-vdW": 1.22, "RPBE": 1.14, "range": "0.10 eV, 8% of their mean size (0.04 eV without RPBE)"}, "reaction_energy_eV": {"rev-vdW-DF2": -0.32, "r²SCAN+rVV10": -0.49, "optB88-vdW": -0.29, "RPBE": -0.32, "range": "0.20 eV, 56% of their mean size (0.20 eV without RPBE)", "signs": "agree"}, "rates": {"about": "By transition-state theory, at kT/h over the highest in free energy of the top and the two sides, with no tunnelling, diffusion or count of equivalent paths. Where two fragments meet, a constant is per site, and is to be multiplied by both coverages. The adsorbate's atoms vibrate harmonically on a rigid slab, with imaginary modes and those under 50 cm⁻¹ raised to that, which understates the entropy of what is loosely bound.", "°C": [200, 300, 400], "forward": {"rev-vdW-DF2_zero_point_change_to_the_top_eV": -0.17, "rev-vdW-DF2_prefactor_over_the_top_at_300_°C_per_s": "9.4e+12", "log10_rate_constant_per_s": {"rev-vdW-DF2": [1.9, 3.9, 5.3], "r²SCAN+rVV10": [1.5, 3.6, 5.1], "optB88-vdW": [1.7, 3.7, 5.2], "RPBE": [2.6, 4.5, 5.8], "range": [1.1, 0.9, 0.7], "range_without_RPBE": [0.4, 0.3, 0.2]}}, "backward": {"rev-vdW-DF2_zero_point_change_to_the_top_eV": -0.07, "rev-vdW-DF2_prefactor_over_the_top_at_300_°C_per_s": "3.9e+13", "log10_rate_constant_per_s": {"rev-vdW-DF2": [-1.9, 0.9, 2.8], "r²SCAN+rVV10": [-4.2, -1.0, 1.2], "optB88-vdW": [-1.9, 0.9, 2.8], "RPBE": [-1.3, 1.4, 3.3], "range": [2.9, 2.4, 2.1], "range_without_RPBE": [2.3, 1.9, 1.6]}}}, "in_rev-vdW-DF2": {"apart": {"cyclo[C(CH3)CH2CH2CH2CH2]*": "C to 1 Si", "cyclo[C(CH3)CH2CH2CH2CH]*": "C to 1 Si (×2)", "H*": "H to 1 Si"}, "along_the_path": {"before": {"eV_against_the_top_on_the_structures_mesh": -1.17, "parting_C15–H16_Å": 1.1, "bonded": "C to 1 Si"}, "top": {"eV_against_the_top_on_the_structures_mesh": 0.0, "parting_C15–H16_Å": 1.87, "bonded": "C to 1 Si; H to 1 Si"}, "after": {"eV_against_the_top_on_the_structures_mesh": -0.64, "parting_C15–H16_Å": 3.37, "bonded": "C to 1 Si; H to 1 Si"}}, "at_the_top": {"bonds_to_the_slab_Å": {"C5–Si(s)": [2.09], "H16–Si(s)": [1.55]}, "own_bonds_Å": {"C1–C5": 1.54, "C5–C6": 1.55, "C6–C9": 1.53, "C9–C12": 1.54, "C5–C15": 1.44, "C12–C15": 1.5}, "bader_charge_e": -0.69, "bader_charges_e": {"C1": 0.01, "C5": -0.39, "C6": 0.03, "C9": 0.04, "C12": 0.04, "C15": -0.04}, "work_function_eV": {"clean": 5.07, "with_it": 4.32}, "largest_move_of_a_slab_atom_Å": 0.13, "wavenumbers_cm-1": "573i 41 44 95 130 182 201 237 255 303 342 455 534 604 660 776 823 860 864 906 913 976 990 1011 1027 1063 1100 1155 1194 1205 1244 1270 1297 1331 1360 1404 1425 1430 1434 1438 1741 2862 2903 2916 2937 2962 2971 2984 3002 3011 3076", "structure_Å": "C1 0.00 0.00 2.31; H2 -0.71 -0.73 1.89; H3 -0.22 0.98 1.86; H4 -0.18 0.07 3.40; C5 1.45 -0.43 2.06; C6 1.87 -1.81 2.63; H7 1.57 -2.67 2.00; H8 1.37 -1.93 3.61; C9 3.39 -1.70 2.80; H10 3.89 -1.85 1.83; H11 3.80 -2.43 3.51; C12 3.57 -0.24 3.26; H13 3.38 -0.16 4.35; H14 4.57 0.17 3.08; C15 2.46 0.48 2.55; H16 3.63 1.33 1.37; H17 2.21 1.52 2.76; Si(s) 1.49 -0.70 -0.02; Si(s) 3.84 1.76 -0.11"}}, "run_times": ["a search for a fragment's poses with the learned potential PET-MAD (113 atoms): 562 s on 16 vCPUs (AMD EPYC).", "a search for a step's saddles with the learned potential PET-MAD (113 atoms): 1,035 s on 16 vCPUs (AMD EPYC).", "rev-vdW-DF2 search for a saddle and its ends in our DFT code, with the learned potential PET-MAD choosing the steps (113 atoms): 634 s on 16 vCPUs (AMD EPYC).", "rev-vdW-DF2 relaxation of a slab in our DFT code (96 atoms): 43 s on 16 vCPUs (AMD EPYC).", "rev-vdW-DF2 single point on a slab in our DFT code, with a search for lower electronic states, 3 runs (96 to 113 atoms): 25 to 427 s each on 16 vCPUs (AMD EPYC, Intel Xeon).", "r²SCAN+rVV10 single point on a slab in our DFT code, with a search for lower electronic states, 2 runs (96 to 113 atoms): 137 to 207 s each on 16 vCPUs (AMD EPYC).", "optB88-vdW single point on a slab in our DFT code, with a search for lower electronic states, 2 runs (96 to 113 atoms): 42 to 74 s each on 16 vCPUs (AMD EPYC).", "RPBE single point on a slab in our DFT code, with a search for lower electronic states, 2 runs (96 to 113 atoms): 25 to 164 s each on 16 vCPUs (AMD EPYC, Intel Xeon).", "searches for saddles and their ends with a learned potential, and not DFT (113 atoms): 21 s on one shared H100.", "rev-vdW-DF2 force constants of an adsorbate by finite differences in our DFT code, 3 runs (113 atoms): 613 to 3,015 s each on 16 vCPUs (AMD EPYC, Intel Xeon)."]}